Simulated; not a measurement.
{"what": "Modifying a surface, as before an etch: added Br, on bare Cu(110)", "coverage": "6 Br atoms in the cell, which is 8.4 per nm², or 3/4 for each (1×1) cell of the unreconstructed face", "series": "The coverage changes, through 1, 2, 4, 6, 8 and 12 in the cell.", "method": "Plane-wave PAW DFT in our DFT code, with a smooth cutoff centred on 570 eV, a Γ-centred 3×5 mesh, a dipole correction, and Gaussian smearing of 0.2 eV, extrapolated to zero. Slabs and gases were relaxed in r²SCAN+rVV10. RPBE and rev-vdW-DF2 are single points on the r²SCAN+rVV10 structures and lattice, and of those only rev-vdW-DF2 has dispersion. The cell keeps the untreated lattice, so a modified layer can be strained. Energies have no zero-point, thermal or spin–orbit terms, and none is a barrier. Each slab's energy had a search for lower electronic states, spin-polarised ones included. Each gas is the lowest of a few shapes, in each functional's own lowest spin, which needn't be the measured ground state.", "starting_surface": "Cu₆₄, over 71.7 Å². The slab was cut from the bulk crystal, with 8 atomic layers. The lowest 3 are held at the bulk's places.", "search": "Basin hopping with short anneals, on the learned potentials PET-MAD-XS and PET-MAD-S (1.6), which have no spin, tried 7,754 structures, with the added atoms on the surface, in its bonds and beneath it. The lowest structures with other added elements were also tried here, first on a learned potential. The surface's own atoms could move, but none was added or lost. A structure didn't count if a molecule had come off, if two like added atoms had bonded, if one lay among the held atoms, or if it stood over 6 Å above the starting top. DFT calculated 16 of them and relaxed 5, with PET-MAD-S choosing the optimiser's steps. DFT ranked them without spin, apart from the few that had a search for lower states, and then tried 12 of the others again with spin. The lowest in this cell needn't be the real surface's form, nor one that it can reach.", "known_errors": "This kind's check against measurements passed for structures, and missed for energies and levels. In r²SCAN+rVV10, 25 bond lengths of adatoms on metals, Si and Ge were off by a mean 1.3% (0.03 Å), and the commonest site was right in all 30 layers, though for I on Ni(100) the lowest structure was a rebuilt one, and not the measured overlayer. It overbound H, O, Cl and I on metals by a mean 12% of the bond to the free atom (0.41 eV in 14 cases, against a mark of 8%), and by 28% in the four with a halogen. On those 14, rev-vdW-DF2 erred by 12% and RPBE by 5%. They take the lowest calculated coverage, which can be below the measured one. In r²SCAN+rVV10, eight changes of a work function, ionisation energy or electron affinity were off by a mean 38% (0.51 eV, against a mark of 25%), and 11 of 12 measured signs were right. The largest error was 87% (2.6 eV), for O on diamond, where the search found a rebuilt layer that the real surface needn't have. Against nine measured enthalpies of reactions among main-group gases, the bare electronic energies were off by a mean 2% (0.16 eV) in r²SCAN+rVV10, 8% in RPBE, 5% in rev-vdW-DF2 and 2% in HSE06. Against four of tungsten's fluorides, which also lack spin–orbit coupling, r²SCAN+rVV10 overbound by a mean 7% (0.9 eV). Removal energies haven't been checked against measurements, and aren't etch rates. They can jump by several eV between coverages, with how well the hole heals. Of about 1,600 whose remaining atoms another calculation also reached, a fifth were over 10% lower with the rest in its lowest known form. RPBE's removal energies can be far below the others'. In one test each on Si, TiN and HfO₂, relaxing the slabs in RPBE at its own volume raised them by 1, 5 and 19% (up to 0.65 eV), which closed under a fifth of that difference. A second search, twice as hard and from another seed, ended over 0.05 eV a cell above or below the first in 3 of 78 plain overlayers, and in 33 of 76 rebuilt layers. Those 33 differed by a median 3% of the mean reaction energy (0.04 eV), and four by over 10%. On the same structures and one k-point, VASP differed from our DFT code by a mean 0.7% in both 173 reaction energies (0.01 eV) and 100 removal energies (0.03 eV).", "lowest_structure_in_r²SCAN+rVV10": "The added atoms lie on the surface, and break none of its back bonds.", "reaction_energies_eV (negative is downhill)": [{"reaction": "1/2 Br₂(g) → Br(surface)", "mean_from_the_starting_surface": {"r²SCAN+rVV10": -2.11, "RPBE": -1.18, "rev-vdW-DF2": -1.77}, "methods_on_its_sign": "they agree", "mean_from_4_to_6_in_the_cell": {"r²SCAN+rVV10": -1.53, "RPBE": -0.32, "rev-vdW-DF2": -1.2}}, {"reaction": "Br(g) → Br(surface)", "mean_from_the_starting_surface": {"r²SCAN+rVV10": -3.28, "RPBE": -2.3, "rev-vdW-DF2": -3.01}, "methods_on_its_sign": "they agree"}, {"reaction": "HBr(g) → Br(surface) + 1/2 H₂(g)", "mean_from_the_starting_surface": {"r²SCAN+rVV10": -1.59, "RPBE": -0.71, "rev-vdW-DF2": -1.33}, "methods_on_its_sign": "they agree"}], "taking_off_an_atom": {"about": "The energy to take one atom of the surface into the gas, alone or with ligands from within 5 Å. PET-MAD-S ranked up to 12 unlike atoms that have enough within that reach, mostly with only their own and the nearest others, and DFT relaxed what the easiest of those left behind. That had no further search, so each value is an upper bound on its reaction's energy in this cell. A lone atom was taken from a modified site. Bonds and moves are net changes, since a like atom can drop into the hole. Only these products were tried.", "from_this_surface": [{"leaves_as": "Cu(g)", "its_unpaired_electrons_in_r²SCAN+rVV10": 1, "energy_eV": {"r²SCAN+rVV10": 4.21, "RPBE": 2.98, "rev-vdW-DF2": 3.65}, "methods_on_the_sign": "they agree", "bonds_cut": {"Cu–Cu": 7, "Cu–Br": 1}, "net_bonds_gained_by_the_rest": {"Cu–Br": 2}, "atoms_tried": 2, "largest_move_of_the_rest_Å": 0.84}, {"leaves_as": "CuBr(g)", "its_unpaired_electrons_in_r²SCAN+rVV10": 0, "energy_eV": {"r²SCAN+rVV10": 3.6, "RPBE": 1.52, "rev-vdW-DF2": 2.94}, "methods_on_the_sign": "they agree", "bonds_cut": {"Cu–Cu": 7, "Cu–Br": 2}, "its_ligands": "It had 1 of its 1 ligand already.", "atoms_tried": 8, "largest_move_of_the_rest_Å": 0.6}, {"leaves_as": "CuBr₂(g)", "its_unpaired_electrons_in_r²SCAN+rVV10": 1, "energy_eV": {"r²SCAN+rVV10": 3.56, "RPBE": 0.74, "rev-vdW-DF2": 2.85}, "methods_on_the_sign": "they agree", "bonds_cut": {"Cu–Cu": 7, "Cu–Br": 3}, "net_bonds_gained_by_the_rest": {"Cu–Br": 1}, "its_ligands": "It had 1 of its 2 ligands, and took 1 from other atoms.", "atoms_tried": 8, "largest_move_of_the_rest_Å": 1.61}], "from_the_starting_surface": [{"leaves_as": "Cu(g)", "its_unpaired_electrons_in_r²SCAN+rVV10": 1, "energy_eV": {"r²SCAN+rVV10": 4.51, "RPBE": 3.31, "rev-vdW-DF2": 3.91}, "methods_on_the_sign": "they agree", "bonds_cut": {"Cu–Cu": 7}, "atoms_tried": 3, "largest_move_of_the_rest_Å": 0.06}]}, "the_modified_layer": {"about": "All in r²SCAN+rVV10, as means over each group. For the surface's own atoms, two numbers are the values before and after the modification. Bonds are judged by distance. A back bond joins two of the starting surface's atoms, other than H and terminal groups, and counts as broken once it's 25% longer or another atom has gone into it. ICOHP (more negative for a stronger covalent bond, and not a bond energy) and the bond order ICOBI come from our DFT code's own, still provisional projection, and compare only between bonds of the same elements. Bader's charges are left out where their basins are in doubt. Löwdin's depend on the projection, and show only trends.", "added_atoms": [{"atoms": "6 Br, bonded to 2 Cu", "height_over_those_Å": 1.57, "Bader_charge_e": -0.43, "Löwdin_charge_e": -0.42, "Br–Cu": {"length_Å": 2.465, "range_Å": [2.42, 2.51], "ICOHP_eV": -1.34, "ICOBI": 0.2}}], "lowest_and_highest_added_atom_over_the_starting_top_Å": [1.54, 1.77], "mean_distance_to_the_nearest_like_added_atom_Å": {"Br": 3.35}, "the_surface's_atoms": [{"atoms": "4 Cu, bonded to 1 Br of the added atoms", "rise_Å": 0.09, "Bader_charge_e": [0.0, 0.26], "change_of_Löwdin_charge_e": 0.25, "back_bonds_an_atom": {"before": 7.0, "kept": 7.0}, "kept_back_bonds": {"to": "Cu", "length_Å": [2.474, 2.53], "ICOHP_eV": [-0.93, -0.8], "ICOBI": [0.142, 0.119]}}, {"atoms": "4 Cu, bonded to 2 Br of the added atoms", "rise_Å": 0.05, "Bader_charge_e": [0.0, 0.25], "change_of_Löwdin_charge_e": 0.26, "back_bonds_an_atom": {"before": 7.0, "kept": 7.0}, "kept_back_bonds": {"to": "Cu", "length_Å": [2.474, 2.517], "ICOHP_eV": [-0.93, -0.82], "ICOBI": [0.142, 0.12]}}], "broken_back_bonds_in_the_cell": 0}, "levels_eV": {"work_function_before_and_after": {"r²SCAN+rVV10": [4.54, 5.32], "RPBE": [4.3, 5.01], "rev-vdW-DF2": [4.73, 5.35]}, "its_change": {"r²SCAN+rVV10": 0.77, "RPBE": 0.71, "rev-vdW-DF2": 0.63}}, "other_structures": {"others_that_r²SCAN+rVV10_relaxed_to_within_0.01_to_0.2_eV_a_cell": 1, "some_with_other_sites_or_bonds (which needn't be the next lowest)": [{"r²SCAN+rVV10_energy_above_this_one_eV_a_cell": 0.1, "added_atoms": "3 Br bonded to 3 Cu; 2 Br bonded to 4 Cu; 1 Br bonded to 2 Cu. Broken bonds of the surface's own: 6. New ones: 3."}, {"r²SCAN+rVV10_energy_above_this_one_eV_a_cell": 0.24, "added_atoms": "3 Br bonded to 3 Cu; 2 Br bonded to 2 Cu; 1 Br bonded to 4 Cu. Broken bonds of the surface's own: 3. New ones: 1."}]}, "structure": {"about": "Relaxed in r²SCAN+rVV10, in Cartesian Å, and without its 32 deepest atoms.", "cell": [[10.07, 0.0, 0.0], [0.0, 7.121, 0.0], [0.0, 0.0, 28.0]], "added": ["Br 9.99 5.34 12.49", "Br 4.95 1.78 12.49", "Br 3.29 5.34 12.31", "Br 8.32 1.78 12.31", "Br 6.62 5.34 12.27", "Br 1.58 1.78 12.27"], "others": ["Cu 5.03 0.03 10.82", "Cu 10.07 7.09 10.82", "Cu 10.06 3.59 10.82", "Cu 5.03 3.53 10.82", "Cu 2.52 3.56 10.78", "Cu 7.55 3.56 10.78", "Cu 2.52 7.12 10.78", "Cu 7.55 0.00 10.78", "Cu 1.26 1.78 9.54", "Cu 6.29 5.34 9.54", "Cu 8.81 1.78 9.54", "Cu 3.77 5.34 9.54", "Cu 3.78 1.78 9.50", "Cu 8.82 5.34 9.49", "Cu 6.29 1.78 9.49", "Cu 1.25 5.34 9.49", "Cu 10.07 0.02 8.30", "Cu 10.07 3.54 8.30", "Cu 5.03 7.10 8.30", "Cu 5.03 3.58 8.30", "Cu 2.52 3.56 8.28", "Cu 7.55 3.56 8.28", "Cu 2.52 0.00 8.28", "Cu 7.55 7.12 8.28", "Cu 1.26 1.78 7.02", "Cu 6.29 5.34 7.02", "Cu 8.81 1.78 7.02", "Cu 3.77 5.34 7.02", "Cu 6.29 1.78 7.01", "Cu 1.25 5.34 7.01", "Cu 3.78 1.78 7.01", "Cu 8.82 5.34 7.01"]}, "run_times": ["r²SCAN+rVV10 relaxation of the starting surface in our DFT code, with other functionals' single points (64 atoms): 1,625 s on 16 vCPUs (AMD EPYC).", "r²SCAN+rVV10 relaxations of a gas in our DFT code, with other functionals' single points, 7 runs (1 to 3 atoms): 29 to 1,428 s each on 8 vCPUs (AMD EPYC, Intel Xeon).", "relaxations with the treatment undone, on the learned potential PET-MAD-S (1.6): 25 s on 32 vCPUs (AMD EPYC).", "r²SCAN+rVV10 relaxations of the surfaces that products leave behind, in our DFT code, with other functionals' single points, 2 runs (63 to 67 atoms): 877 to 2,839 s each on 32 vCPUs (AMD EPYC).", "basin hopping on the learned potentials PET-MAD-XS and PET-MAD-S (1.6), 2 runs (70 atoms): 527 to 839 s each on 16 vCPUs (AMD EPYC, Intel Xeon).", "r²SCAN+rVV10 relaxations of a coverage's candidates in our DFT code, with other functionals' single points, 2 runs (70 atoms): 3,173 to 3,912 s each on 32 vCPUs (AMD EPYC 9755, Intel Xeon).", "relaxations with a learned potential, and not DFT (70 atoms): 1 s on one shared H100."]}